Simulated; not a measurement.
{"fragment": "CHNH", "formula": "CH2N", "face": "HfSi(210)", "about": "Part of a network of reactions for the thermal atomic layer deposition of HfSi on itself. The slab was cut from the crystal at rev-vdW-DF2's lattice (a = 6.878, b = 3.778, c = 5.234 Å), and is 6.0 Å thick, with its lowest 42% of atoms held and Si outermost. In rev-vdW-DF2 it had the lowest surface energy of 39 endings of 9 low-index faces that aren't polar, each in its smallest cell, at chemical potentials midway between those of the film's equilibria with its two neighbouring solids. In rev-vdW-DF2's tests of this slab with Cl, CO and an adatom, a finer k-mesh than the energies' moved an energy of adsorption by up to 0.004 eV (0.2%), a wider cell (where the site was the same) by 0.009 eV (0.5%), and more held layers by 0.07 eV (4.1%), where the percentages are of those energies' mean size.", "method": "Plane-wave PAW DFT. rev-vdW-DF2 made the structures and vibrations, from starts that learned potentials proposed, and r²SCAN+rVV10, optB88-vdW and RPBE are single points on those structures. optB88-vdW is close kin to rev-vdW-DF2, so their agreement shows little, and RPBE has no dispersion, so it binds large fragments too weakly. A star marks what is adsorbed. Each fragment is alone in its cell on a clean face, where a film that grows is crowded and rough. Energies are electronic, with no zero-point energy unless they say so. The slab is Hf24Si24, with its lowest 20 atoms held, in a cell of 1.07 nm² by 22.5 Å, with a dipole correction. Its k-mesh is 2×2 shifted for structures and 3×3 for energies, which are extrapolated from a Gaussian smearing of 0.2 eV. Each energy had a search for lower electronic states. rev-vdW-DF2's also tested for a magnet, and the other methods have spin only where it found one. Free molecules and solids were relaxed in rev-vdW-DF2 too, in cells and meshes of their own, and each method has one cutoff for them and the slab. Atoms count as bonded within 1.22 times the sum of their covalent radii plus 0.1 Å, and hollows of different stacking aren't told apart. Wavenumbers are with the slab held still, so by the reduced mass the stretch of a bond to one of its atoms is too low, by up to about half where that atom is much the lighter.", "search": "The learned potential PET-MAD relaxed 40 starts, which were made by docking it at random sites. It then tried 16 changes to the lowest. Another learned potential relaxed 96 more starts. DFT relaxed 5 of the proposed structures.", "known_errors": ["Against 9 binding energies of H, O and small molecules on Ru, Rh and Ir, derived from measurements, the mean absolute error was 0.33 eV (29% of the mean size) in rev-vdW-DF2, 0.49 (43%) in r²SCAN+rVV10, 0.33 (29%) in optB88-vdW and 0.29 (25%) in RPBE. In rev-vdW-DF2, all of them were too strong. RPBE's error is mostly that of NH₃ and two alkanes, which it binds too weakly or not at all. In rev-vdW-DF2, 7 differences between them of over 0.2 eV (0.61 on average) were 25% off, and 100% had the right sign. So rev-vdW-DF2 missed our pass mark (0.2 eV and 25%, with differences under 50% off and 85% right in sign). Trends between faces are barely tested. No measured case had a halogen, a precursor or a large ligand, or was on Mo or a compound.", "A random 75 early fragments were searched again, about three times as hard and from another seed. In rev-vdW-DF2 that found a state over 0.1 eV lower (3% of a mean formation energy) in 6 of them, by at most 0.8 eV. The larger ones among them had had about 50 to 65 starts on PET-MAD, where later ones have 112."], "formation_energy_eV": {"reaction": "CH4(g) + NH3(g) → CHNH* + 2.5 H2(g)", "rev-vdW-DF2": 0.96, "r²SCAN+rVV10": 1.17, "optB88-vdW": 0.92, "RPBE": 1.8, "range": "0.88 eV, 73% of their mean size (0.25 eV without RPBE)", "signs": "agree"}, "in_rev-vdW-DF2": {"bonded": "C to 1 Hf and 1 Si; N to 2 Hf", "bonds_to_the_slab_Å": {"C1–Si(s)": [1.85], "C1–Hf(s)": [2.35], "N3–Hf(s)": [2.19, 2.41]}, "own_bonds_Å": {"C1–H2": 1.1, "C1–N3": 1.39, "N3–H4": 1.03}, "bader_charge_e": -1.42, "bader_charges_e": {"C1": -0.58, "H2": 0.04, "N3": -1.24, "H4": 0.36}, "work_function_eV": {"clean": 4.4, "with_it": 4.13}, "d_band_centre_of_the_bonded_atoms_when_clean_eV": 1.42, "largest_move_of_a_slab_atom_Å": 0.31, "wavenumbers_cm-1": "242 280 348 425 598 627 738 1074 1163 1287 3016 3346", "poses_and_their_eV_above_it_on_the_structures_mesh": [["C to 1 Hf and 1 Si; N to 2 Hf", 0.0], ["C to 1 Hf and 1 Si; N to 2 Hf", 0.02], ["C to 2 Hf and 1 Si; H to 1 Hf; N to 2 Hf", 0.24], ["C to 2 Hf and 1 Si; N to 1 Hf", 0.4], ["C to 2 Hf; N to 1 Hf", 0.4]], "structure_Å": "C1 0.00 0.00 1.34; H2 -0.29 0.29 2.36; N3 0.21 -1.34 1.02; H4 -0.15 -2.02 1.71; Hf(s) -1.56 -0.46 -0.36; Si(s) 0.66 1.16 0.06; Hf(s) 1.31 -1.83 -0.80"}, "run_times": ["a search for a fragment's poses with the learned potential PET-MAD (52 atoms): 157 s on 16 vCPUs (Intel Xeon).", "relaxations with a learned potential, and not DFT (52 atoms): 12 s on one shared H100.", "rev-vdW-DF2 relaxation of a slab, 6 runs (48 to 52 atoms): 69 to 200 s each on 16 vCPUs (AMD EPYC, Intel Xeon).", "rev-vdW-DF2 single point on a slab, with a search for lower electronic states, 3 runs (48 to 52 atoms): 25 to 297 s each on 16 vCPUs (AMD EPYC, Intel Xeon).", "r²SCAN+rVV10 single point on a slab, with a search for lower electronic states, 2 runs (48 to 52 atoms): 90 to 135 s each on 16 vCPUs (AMD EPYC).", "optB88-vdW single point on a slab, with a search for lower electronic states, 2 runs (48 to 52 atoms): 50 to 64 s each on 16 vCPUs (AMD EPYC).", "RPBE single point on a slab, with a search for lower electronic states, 2 runs (48 to 52 atoms): 24 to 34 s each on 16 vCPUs (AMD EPYC).", "rev-vdW-DF2 force constants of an adsorbate by finite differences in the DFT code (52 atoms): 347 s on 16 vCPUs (Intel Xeon)."]}